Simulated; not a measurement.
{"formula": "Ta5Mo4Mn", "space_group": "P4/mmm", "property": "electron–phonon coupling and superconductivity", "method": {"name": "Harmonic phonons and their coupling to the electrons by linear response in r²SCAN, without spin–orbit coupling, and then the isotropic Eliashberg equations, with an assumed μ* of 0.13, the conventional value (arXiv:cond-mat/9604124), which we take at the phonons' root mean square energy", "program": "dft", "known_error": "In our tests on 39 superconductors it gave 0.3 to 5.5 times the measured transition temperature, and typically 1.3 times, on 20 its λ was typically 1.5 times the value inferred from experiment, and a few metals that hardly superconduct, or don't, got transitions of up to 12 K."}, "notes": ["The mesh of phonons stands for a supercell 13 Å wide. The electrons' smearing of 0.4 eV, with which the phonons were calculated, can hide a weak charge-density wave. For the sums over the Fermi surface, the phonons and their coupling were interpolated onto a much denser mesh.", "With an eighth of the points on the mesh for the Fermi surface, λ comes out within 1%. The full mesh's density of states is within 3% of the converged one. The phonons' own mesh wasn't refined. At q = (0, 0, 0.5), q = (0.5, 0, 0.5) and q = (0.5, 0.5, 0.5) in the reciprocal axes of the cell that is given, where a distortion would double the primitive cell, the phonons are merely interpolated, so an instability there could be missed.", "Spin–orbit coupling is left out, which may matter with Ta.", "A transition temperature of zero means that none was found down to 0.1 K."], "caution": "Some of these results are doubtful; see the notes after them.", "values": {"electron_phonon_coupling_lambda": 0.22, "lambda_by_the_element_that_moves": {"Ta": 0.11, "Mo": 0.09, "Mn": 0.02}, "three_lowest_branches_share_of_lambda_percent": 14, "most_strongly_coupled_share_of_the_zone_that_gives_half_of_lambda_percent": 44, "superconducting_temperature_K": 0.0, "superconducting_temperature_at_other_mu_star_K": {"0.10": 0, "0.16": 0}, "superconducting_temperature_anisotropic_K": 0.0, "sommerfeld_coefficient_with_phonon_enhancement_mJ_per_K2_per_mol_of_formula_units": 14, "states_of_both_spins_at_fermi_level_per_eV_per_atom": 0.47, "plasma_energy_eV": 6.7, "root_mean_square_fermi_speed_1e6_m_per_s": 0.77, "coupling_weighted_logarithmic_mean_phonon_energy_meV": 19, "coupling_weighted_root_mean_square_phonon_energy_meV": 22, "lambda_times_mean_square_phonon_energy_meV2": 110, "phonon_energy_below_which_half_of_lambda_lies_meV": 21, "highest_phonon_energy_meV": 35}, "structure": {"cell": {"a": 3.184, "c": 15.96}, "sites": [["Ta", "1a", 0, 0, 0], ["Ta", "2g", 0, 0, 0.2037], ["Ta", "2g", 0, 0, 0.4061], ["Mo", "2h", 0.5, 0.5, 0.1016], ["Mo", "2h", 0.5, 0.5, 0.3047], ["Mn", "1d", 0.5, 0.5, 0.5]], "relaxed_in": "r²SCAN", "starting_structure": "a calculated one from the Alexandria database"}, "ground_state": {"method": "r²SCAN", "program": "dft", "energy_above_hull_meV_per_atom": 27, "magnetic_order": "none"}, "notes_on_the_results": {"notes": ["The density of states is averaged over much less than 0.1 eV, and a mean over that range differs from it."]}, "run_times": {"this_property": ["r²SCAN single point, 2 runs (10 atoms): 7 s (50 k-points) and 12 s (512 k-points) on 4 vCPUs (Intel Xeon).", "r²SCAN relaxation (10 atoms, 256 k-points, 4 steps): 7 s on 16 vCPUs (Intel Xeon).", "r²SCAN DFPT electron–phonon coupling with its ground state, Boltzmann resistivity and Eliashberg equations (10 atoms, 432 k-points, 16-point q-mesh, 8,192-point fine k- and q-mesh): 28 min on 60 vCPUs (Intel Xeon).", "Together these used 28 vCPU-hours."]}}